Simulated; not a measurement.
{"material": "amorphous Si₆₄Ca₂₃Zr₁₃ oxynitride with 44% N", "nominal_atomic_percent": {"Ca": 9.38, "N": 26.05, "O": 33.15, "Si": 26.11, "Zr": 5.3}, "how_its_cells_were_made": "The learned potential PET-MAD-S 1.6 cooled 6 melts of about 100 atoms (starting temperature 3600 to 4200 K) at 80 to 92 K/ps, with its pressure corrected to DFT's, to 45% of their starting temperature, and then to 300 K in a few ps. VASP, in r²SCAN+rVV10 without spin, then relaxed each glass's atoms and volume at 0 K. Springs kept the hot anions from pairing. So fast a quench leaves more disorder than a real glass has, and the composition may really crystallise or unmix.", "cell": "Number 2 of 6. One cell's values scatter about the glass's.", "atoms_in_the_cell": {"Ca": 9, "N": 26, "O": 34, "Si": 26, "Zr": 6}, "structure": {"method": "A learned potential's quench, last relaxed in r²SCAN+rVV10 by our DFT code.", "cubic_cell_side_angstrom": 10.74, "positions_angstrom": {"Ca": [[2.88, 7.03, 1.87], [9.38, 2.46, 2.08], [2.75, 0.9, 8.51], [8.31, 10.72, 10.58], [0.8, 9.09, 6.88], [2.68, 5.08, 4.62], [7.87, 5.26, 0.9], [6.0, 8.12, 3.1], [7.86, 8.06, 6.39]], "N": [[1.65, 0.75, 6.4], [1.16, 6.42, 3.28], [1.31, 1.13, 2.15], [5.61, 4.04, 4.58], [5.72, 0.8, 10.6], [9.76, 10.52, 5.63], [0.96, 8.32, 0.3], [6.44, 4.23, 9.85], [9.8, 1.9, 6.95], [1.06, 9.03, 4.45], [3.72, 8.02, 4.27], [3.82, 2.02, 1.87], [1.12, 6.61, 6.1], [0.31, 4.41, 8.06], [3.48, 0.14, 4.31], [4.26, 1.8, 6.35], [1.09, 5.46, 0.61], [4.75, 8.81, 10.31], [9.77, 9.15, 8.99], [8.07, 3.42, 3.71], [9.6, 7.72, 4.73], [5.87, 1.41, 3.71], [5.19, 10.29, 2.14], [1.41, 6.62, 8.94], [0.77, 3.73, 2.7], [7.22, 1.71, 5.81]], "O": [[0.06, 1.78, 4.35], [1.75, 9.63, 8.86], [7.89, 0.76, 1.89], [3.34, 8.37, 7.02], [9.6, 6.83, 7.72], [5.71, 8.63, 5.95], [7.39, 7.74, 9.07], [4.74, 2.33, 8.88], [9.59, 6.69, 10.3], [6.85, 6.0, 3.04], [7.24, 8.8, 0.73], [3.11, 0.12, 0.2], [8.67, 3.12, 10.7], [9.72, 4.48, 5.81], [7.08, 9.86, 4.04], [2.17, 2.46, 10.41], [9.76, 9.83, 2.85], [4.56, 6.18, 5.93], [4.59, 6.46, 8.78], [5.56, 4.16, 7.2], [7.59, 10.33, 7.02], [6.0, 3.89, 1.81], [9.56, 5.46, 2.35], [7.34, 1.73, 8.84], [5.24, 10.72, 7.97], [3.95, 4.65, 10.47], [0.08, 0.02, 0.05], [2.97, 3.76, 7.84], [2.48, 2.61, 4.46], [4.2, 5.57, 2.85], [8.44, 3.95, 8.08], [2.59, 9.26, 2.31], [5.96, 6.53, 0.19], [7.22, 5.89, 5.82]], "Si": [[0.46, 5.27, 2.24], [2.73, 9.31, 3.95], [4.37, 3.09, 7.42], [0.11, 1.12, 5.83], [5.28, 5.44, 9.84], [5.84, 1.07, 8.97], [7.76, 3.29, 9.38], [0.43, 9.47, 9.85], [6.77, 0.18, 2.83], [10.0, 9.35, 4.38], [0.53, 6.78, 10.48], [6.78, 2.69, 4.47], [5.82, 5.11, 5.91], [4.32, 7.81, 5.8], [1.24, 2.36, 3.37], [6.33, 8.06, 10.4], [9.06, 7.64, 9.07], [9.76, 3.64, 7.19], [2.92, 1.34, 5.45], [0.41, 6.06, 7.52], [0.55, 7.25, 4.63], [4.71, 10.3, 0.46], [2.47, 1.48, 0.97], [5.63, 4.88, 3.06], [4.41, 0.88, 3.0], [8.51, 0.81, 6.44]], "Zr": [[1.84, 4.34, 9.51], [8.65, 5.22, 4.26], [5.01, 2.93, 0.4], [3.23, 7.94, 8.93], [5.83, 0.13, 5.9], [0.72, 9.87, 1.86]]}}, "density": {"method": "The volume that VASP's r²SCAN+rVV10 gave after the learned potential's quench.", "known_error": "It was 4% from the measured density (root mean square) in 45 oxide glasses and dense films.", "g_per_cm3": 3.41}, "thermal_conductivity": {"method": "Calculated by the harmonic theory of Allen and Feldman, in r²SCAN+rVV10 without spin, by our plane-wave PAW DFT code. That relaxed the cell's atoms again at its volume, to 0.003 eV/Å, and found its force constants by perturbation theory, at 500 eV and Γ. They were interpolated to 4×4×4 wavevectors, with the long-ranged forces of the Born charges. A mode's diffusivity sums its couplings to the others by the heat flux, and we gave that sum's delta function a Gaussian's standard deviation of 1.4 meV, which is four spacings of the lower half of the modes. The modes have Bose–Einstein statistics, and the structure is frozen at every temperature. Anharmonicity, the long free paths of sound waves, any electrons' heat and a film's interfaces are left out.", "known_error": "It usually reads low, and it failed its check on films. For about 55 bulk oxide glasses at room temperature, it gave a median 0.8 of the measured value, and 0.65 to 1.1 for eight in ten. About a quarter of those were measured as diffusivities, which we multiplied by our own heat capacities. For 19 oxide and nitride films the median was 0.8 too, but that range was 0.5 to 1.6, and it predicted the changes between one laboratory's films no better than assuming none. In–Zn and In–Ga–Zn oxides read 0.45 to 0.75, and no oxide of Hf or Zr could be checked. Other temperatures are nearly unchecked, and the cold values can be much lower still, as Si₃N₄'s was at 100 K.", "at_300_k_w_per_m_k": 0.885, "along_x_y_and_z_at_300_k_w_per_m_k": [0.811, 0.975, 0.87], "by_temperature_w_per_m_k": {"100 K": 0.42, "150 K": 0.598, "200 K": 0.724, "250 K": 0.817, "300 K": 0.885, "400 K": 0.978, "500 K": 1.03, "600 K": 1.07}}, "dielectric_response": {"method": "Perturbation theory in r²SCAN+rVV10 by our DFT code, on a shifted 2×2×2 mesh, with the ions' part from the harmonic modes at Γ. One soft mode can dominate that part in a cell.", "known_error": "These weren't themselves checked against measurements. In 356 oxide cells both constants were a median 2% above those of a method in VASP, whose static constant erred by about 25% against measured oxides. That one was 1.6 to 1.8 times too high for five of nine films with much La or Zr, and only 0.4 to 0.6 of the four highest measured constants, those of Nb₂O₅, SrTa₂O₆, LaLuO₃ and a bismuth borate.", "electronic_dielectric_constant": 3.72, "static_dielectric_constant": 12.3, "mean_born_charges_e": {"Ca": 2.48, "N": -2.45, "O": -2.04, "Si": 3.2, "Zr": 4.65}}, "run_times": ["r²SCAN+rVV10 relaxation, perturbation theory with a field and Allen–Feldman sums in our DFT code (101 atoms): 369 s on 16 vCPUs (AMD EPYC)."]}